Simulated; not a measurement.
{"formula": "Mg7Pd2Ag", "space_group": "P3m1", "property": "relaxed structure and formation energy", "method": {"name": "r²SCAN", "program": "dft", "known_error": "On alloys and other crystals with few anions or none in our tests, it missed measured formation enthalpies by 0.05 eV per atom and volumes by 1.5% on average. Its competing phases and elements may have used any of our builds. Put on one zero, their energies agreed within 0.13 meV per atom in nine of ten, but about one magnetic run in fifty ended in another state."}, "notes": ["A learned potential took the relaxation's first steps, and DFT finished it. No distortion of lower symmetry was looked for, except any that an order of spins or orbitals brings, so the crystal may be unstable against one.", "The hull is built from a list of measured and predicted phases of these elements, in the same method. Most of those were relaxed by a learned potential and then loosely by DFT, which in a few left the potential's cell as it was.", "In our tests the cohesive energies of 22 transition metals missed by 0.4 eV per atom on average, and a compound carries its elements' errors in proportion.", "The states at the Fermi level are averaged over about 0.1 eV.", "A label such as Mg1 counts that element's sites, in the structure's order.", "The formation energy is relative to hcp Mg, fcc Pd (ferromagnetic in r²SCAN, unlike the real metal; the moments lower that metal by about 10 meV per Pd atom) and fcc Ag.", "Our list of phases has no other structure of this formula, so none was compared."], "values": {"formation_energy_eV_per_atom": -0.28, "energy_above_hull_meV_per_atom": 98, "cohesive_energy_eV_per_atom": 2.58, "band_gap_eV": 0.0, "states_at_fermi_level_per_eV_per_atom": 0.37, "unenhanced_sommerfeld_coefficient_mJ_per_K2_per_mol_of_atoms": 0.88, "density_g_per_cm3": 4.03, "volume_Å3_per_atom": 20.2, "magnetic_order": "none", "dimensions_of_bonding": 3, "is_polar": true, "nearest_neighbours_Å": {"Mg–Pd": 2.58, "Mg–Ag": 2.71, "Mg–Mg": 2.84}, "neighbours": {"Mg1": "4 Pd (1 at 2.58 and 3 at 2.94 Å) and 7 Mg (1 at 2.84, 3 at 3.07 and 3 at 3.12 Å)", "Mg2": "8 Mg at 2.84 to 2.99 Å, 3 Pd at 3.09 Å and 3 Ag at 3.19 Å", "Mg3": "1 Pd at 2.59 Å, 3 Ag at 2.93 Å and 7 Mg (1 at 2.99, 3 at 3.20 and 3 at 3.21 Å)", "Mg4": "3 Ag at 2.71 Å, 1 Pd at 2.79 Å and 6 Mg (3 at 2.92 and 3 at 3.20 Å)", "Mg5": "4 Pd (3 at 2.82 and 1 at 2.90 Å) and 6 Mg (3 at 3.12 and 3 at 3.18 Å)", "Mg6": "3 Pd at 2.67 Å, 6 Mg (3 at 2.96 and 3 at 3.07 Å) and 1 Ag at 3.07 Å", "Mg7": "3 Pd at 2.78 Å, 1 Ag at 3.02 Å and 6 Mg (3 at 3.18 and 3 at 3.21 Å)", "Pd1": "8 Mg at 2.58 to 2.82 Å [cube]", "Pd2": "11 Mg at 2.67 to 3.09 Å", "Ag": "11 Mg at 2.71 to 3.19 Å"}, "lowest_mixture_of_other_formulas": [{"formula": "Mg4PdAg", "space_group": "F-43m", "share_of_atoms": 0.6, "formation_energy_eV_per_atom": -0.352, "structure_is_by_analogy": true}, {"formula": "Mg5Pd2", "space_group": "P6_3/mmc", "share_of_atoms": 0.206, "formation_energy_eV_per_atom": -0.468, "structure_is_from": "the Materials Project"}, {"formula": "Mg26Pd7", "space_group": "Fm-3", "share_of_atoms": 0.194, "formation_energy_eV_per_atom": -0.366, "structure_is_by_analogy": true}], "energy_above_that_mixture_meV_per_atom": 98}, "structure": {"cell": {"a": 4.605, "c": 11.001}, "sites": [["Mg", "1a", 0, 0, 0], ["Mg", "1a", 0, 0, 0.2585], ["Mg", "1a", 0, 0, 0.5301], ["Mg", "1b", "1/3", "2/3", 0.3686], ["Mg", "1b", "1/3", "2/3", 0.8514], ["Mg", "1c", "2/3", "1/3", 0.1394], ["Mg", "1c", "2/3", "1/3", 0.6928], ["Pd", "1a", 0, 0, 0.7657], ["Pd", "1b", "1/3", "2/3", 0.1149], ["Ag", "1c", "2/3", "1/3", 0.418]], "relaxed_in": "r²SCAN", "before_relaxation": {"source": "a calculated one from the Alexandria database", "space_group": "P3m1", "cell": {"a": 4.608, "c": 11.22}, "sites": [["Mg", "1a", 0, 0, 0], ["Mg", "1a", 0, 0, 0.2576], ["Mg", "1a", 0, 0, 0.5309], ["Mg", "1b", "1/3", "2/3", 0.3682], ["Mg", "1b", "1/3", "2/3", 0.8537], ["Mg", "1c", "2/3", "1/3", 0.1378], ["Mg", "1c", "2/3", "1/3", 0.6928], ["Pd", "1a", 0, 0, 0.7663], ["Pd", "1b", "1/3", "2/3", 0.1151], ["Ag", "1c", "2/3", "1/3", 0.421]]}}, "notes_on_the_results": {"notes": ["No lower state came from starting with parallel spins."]}, "run_times": {"relaxation_and_ground_state": ["The learned potential PET-MAD, first guess at the structure, which DFT may not use (10 atoms): 10 s on 4 vCPUs (AMD EPYC).", "r²SCAN single point, 5 runs (10 atoms): from 9 s (243 k-points, light settings) to 36 s (605 k-points) on 4 vCPUs (Intel Xeon), summing to 2.0 min.", "r²SCAN relaxation, 2 runs (10 atoms, 4 steps): 10 s (243 k-points) and 21 s (605 k-points) on 16 vCPUs (Intel Xeon).", "r²SCAN single point with band energies (10 atoms, 243 k-points, bands at 139 k-points): 7 s on 16 vCPUs (AMD EPYC).", "Together these used 19 vCPU-minutes."]}}